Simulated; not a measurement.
{"title": "A matched pair for the selective deposition of Mo: MoCl₅, with SiMe₃(NMe₂) as the inhibitor, on Mo(110) and on H-terminated SiC", "precursor": "MoCl₅ [molybdenum pentachloride]", "inhibitor": "SiMe₃(NMe₂) [(dimethylamino)trimethylsilane]", "co-reactant": "H₂ [hydrogen]", "series": ["Selective deposition: MoCl₅ [molybdenum pentachloride], after SiMe₃(NMe₂) [(dimethylamino)trimethylsilane], on two surfaces. The first is bare Mo(110), and the second is each member in turn"], "method": "Plane-wave PAW DFT, on periodic slabs. Learned potentials quenched any glass and proposed the poses and paths, and r²SCAN+rVV10 refined the lowest, so it gives the structures, bond lengths and charges. The other functionals' energies are single points on those structures, with hybrids only where the slab has a gap. A lower pose or path may exist, and only a few sorts of first reaction were searched. On a layer those were up to three sorts at what is left of the surface, and one attack on the inhibitor.", "known_errors": "Such calculations failed our test of whether they predict a measured selectivity. A kinetic rule, which we fixed beforehand, turned their energies into a call of growth on one surface, on the other, or with no selectivity. It was right for 22 of 50 published cases (44%), where always saying “no selectivity” is right for 25. Of the 25 selective cases it got 6 and had 3 backwards, and it called 9 of the other 25 selective. Where all the functionals agreed it was right for 19 of 38. On 24 further cases it got 11, as does that same guess. This tests the slabs, the energies and that rule together, and says nothing of any one energy's accuracy. The simpler comparisons of rates that are given here weren't tested themselves, and neither they nor the methods' agreement should be read as a forecast of whether or where a film grows. Each surface is one small, ideal patch, which is taken to stay as it is. A rate is that of the most reactive site that was found, however scarce, so a face with few such sites can seem as reactive as one with many. Steps, grain boundaries, dirt, later reactions, the precursor's decomposition in the gas and the growth of nuclei are left out, so a ratio of first steps' rates isn't a film's selectivity. This method's transition states missed our check against measurements: r²SCAN+rVV10 put 18 of 19, mostly of small molecules on silicon and metals, lower against the gas than experiments do, and was off by 0.38 eV on average (76% of their mean size, or 3.7 decades in a rate at 250 °C), and rev-vdW-DF2 by 0.30 eV (59%). A second check judged r²SCAN+rVV10's mean errors by pass marks that we fixed beforehand. Its measurements are mostly of small molecules, and its desorptions mostly of weakly bound ones, near 200 K. The 55 free-energy barriers to desorption from metals were 22% off, mostly too high, which passes, but is no better than guessing one value for all (rev-vdW-DF2 was 30% off, mostly too low, and misses). Without Au and Ag r²SCAN+rVV10's error is 32%, which would miss. The 31 on bare oxides and graphite were 18% off, which passes (rev-vdW-DF2 was 29% off, and misses). The 20 prefactors of desorption were 1.5 decades off, mostly too high, which only just passes, but is no better than guessing one value for all. The 16 free-energy barriers to a first reaction on metals were 26% off, mostly too low, which misses (rev-vdW-DF2 was 26% off, mostly too low, and misses). The 14 free-energy barriers to a layer's decomposition on metals were 51% off, mostly too high, which misses, and is no better than guessing one value for all (rev-vdW-DF2 was 50% off, and misses). The worst was four times too high, in a perfect layer that left its fragments no free site, and 3 more layers gave no value. The 10 chances that a precursor reacts at a collision were 4.2 decades off, too high in 8, which misses, and is no better than guessing one value for all (rev-vdW-DF2 was 4.0 decades off, too high in 8, and misses). About half of those references are our estimates from the dose that saturates a face, whereas the calculation is for its best site. The 12 chances that H₂ or CH₄ reacts at a collision with a metal were 1.6 decades off, too high in 12, which passes (rev-vdW-DF2 was 1.0 decades off, too high in 10, and passes). The 43 full layers' densities were 27% off, which misses. On metals the outcome was right for 42 of 43 molecules that react on heating, and 18 of 27 that leave whole, which misses. Another 5 of its slowest cases hadn't ended. No rate was checked for a precursor of Mo, Ru or Hf, on a native oxide, or for any precursor on a layer.", "definitions": "Energies are electronic ones, in eV, with no zero-point term. A binding energy, a top and a reaction energy count from the surface and the molecule apart, and are negative where they lie lower. A reaction's top is its highest saddle, or what stands in for one, and its products may lie higher still. Its barrier is that top above the whole molecule's bound state, as it's given. No barrier was searched between that state and the gas or a path's start, so the desorption barrier is taken as the binding's size. A reaction's values are those of the site where its path was followed, and its product may lie lower at another. A table of the fastest reaction's rates takes each method's own fastest at each temperature. But on a layer each reaction's way in from the gas was followed too, and gives the top where it's the harder step. A layer's loss counts from the intact layer, with any co-reactant apart. It's that of one of the better-held molecules, so a weaker one may go sooner, and the last ones later. A method that has no value for it is given r²SCAN+rVV10's in the fates. Those and the uptakes are a freshly dosed layer's, before any co-reactant. A star marks what is bound to the surface, and ·H a molecule or ligand that has taken up a hydrogen.", "rates": {"about": "Rates are by transition-state theory, from each named method's energies on r²SCAN+rVV10's structures, with a value for each temperature. The spread is the range of the methods' logarithms. rev-vdW-DF2 and optB88-vdW are close kin, so their agreement shows little. Gases are ideal, with their translation, rigid rotation, symmetry number and spin. Calculated vibrations are r²SCAN+rVV10's harmonic ones, of the whole molecule and of the surface's light atoms that it engages. A small imaginary one counts as real, and any under 50 cm⁻¹ is raised to that. Vibrations from the clean face are r²SCAN+rVV10's harmonic ones for the same sort of state without the inhibitor, so they leave out any entropy that crowding takes. Estimated vibrations come from a rule of ours, which turns a gas's rigid motions into soft vibrations and is fitted to calculated ones, so their prefactors are only typical ones. On 919 calculated states, most of them outside that fit, it misses the free energy's thermal part by 12% on average (about 13-fold in a rate at 280 °C), and by far more with bulky ligands, so it's shifted to match a like calculated state where there is one. Every site is taken to cover 0.2 nm², to match the calculated one, to ignore its neighbours and to trap each molecule that strikes it while it's empty. Desorption follows from that by detailed balance. “At once” marks a constant over kT/h, about 10¹³ s⁻¹, where this theory fails and no spread is given. A reaction's rate is how fast an unreacted site is converted for good, if that were its only reaction. A product can fall back until its by-product leaves, or until a further step uses it up, which is assumed to take a second. Only the time that a site spends unreacted is counted, so a rate can exceed that step's. A reaction with no barrier, whose product lies below the bound molecule, is taken straight from the gas, with no wait as that molecule, so its rate is an upper limit. A layer's group that leaves as a molecule counts as lost only once it's in the gas. An H atom that splits off an arriving molecule on a metal is assumed not to return. The rate includes the wait for a molecule, so it can't exceed the collisions, and methods that all reach that limit may still differ on the barrier. Tunnelling, other conformers and a weakly bound molecule's free gliding are left out, so the spread isn't the whole error. These are single steps on an ideal face, and not rates of growth.", "celsius": [250, 400, 550], "pressures_Pa": {"precursor": 10, "inhibitor": 100, "co-reactant": 100}}, "surfaces": {"Mo(110)": {"is": "bare Mo(110)", "work_function_eV": {"r²SCAN+rVV10": 4.74}}, "H-terminated SiC": {"is": "4H-SiC(0001), with one H on each top Si atom", "note": "It ends on a hexagonally stacked bilayer, which is one of this polytype's two sorts of terrace.", "slab's_band_edges_from_the_vacuum_eV": {"r²SCAN+rVV10": {"highest_filled": -6.14, "lowest_empty": -3.3}, "HSE06-D3(BJ)": {"highest_filled": -6.51, "lowest_empty": -3.08}}}}, "precursor_on_the_clean_surfaces": {"Mo(110)": {"doubts": ["Some of these results are doubtful; see the notes after them."], "whole_molecule": {"held_by": "4 bonds between its Mo and the face's Mo and 8 bonds between its Cl and the face's Mo", "shortest_distances_Å": {"its Mo to the face's Mo": 2.58, "its Cl to the face's Mo": 2.41}, "its_most_stretched_bond": "Mo–Cl, by 16%", "bader_charge_of_the_bound_molecule_e": -1.8, "binding_energy_eV": {"r²SCAN+rVV10": -6.78, "rev-vdW-DF2": -6.31, "optB88-vdW": -6.23, "spread": "0.55 eV (8%)"}, "vibrations": "calculated", "desorption": {"log10_prefactor_per_second_at_400_C": 17.4, "log10_rate_constant_per_second": {"r²SCAN+rVV10": [-46.6, -32.3, -23.3], "rev-vdW-DF2": [-42.0, -28.8, -20.4], "optB88-vdW": [-41.3, -28.2, -19.9], "spread": [5.3, 4.1, 3.4]}}}, "fastest_reaction_by_r²SCAN+rVV10_at_400_C": {"equation": "MoCl₅ → MoCl₄* + Cl*", "doubts": ["Some of these results are doubtful; see the notes after them."], "sort": "scission of its Mo–Cl bond", "bader_charge_of_the_gas's_atoms_at_its_end_e": -2.19, "reaction_energy_eV": {"r²SCAN+rVV10": -7.56, "rev-vdW-DF2": -6.98, "optB88-vdW": -6.85, "spread": "0.71 eV (9%)"}, "vibrations": "calculated", "notes_on_the_results": {"doubts": ["No barrier was found on the path to its product, so its rate is an upper limit."]}}, "notes_on_the_results": {"doubts": ["The search for poses also met a reacted state (MoCl₅ → MoCl₃* + Cl* + Cl*) at about -7.7 eV in r²SCAN+rVV10, below the bound molecule and every product on the surface that is given. No path to it is given, so the molecule may be held more firmly than these values and rates suggest."]}}, "H-terminated SiC": {"cell": "0.98 nm², 120 atoms before the gas, 1×1 k-points and 510 eV", "whole_molecule": {"held_by": "no bond or hydrogen bond, going by distances", "shortest_distances_Å": {"its Cl to the face's H": 2.92}, "bader_charge_of_the_bound_molecule_e": -0.03, "binding_energy_eV": {"r²SCAN+rVV10": -0.36, "rev-vdW-DF2": -0.35, "optB88-vdW": -0.49, "HSE06-D3(BJ)": -0.56, "spread": "0.21 eV (58%)"}, "vibrations": "calculated", "desorption": {"log10_rate_constant_per_second": {"r²SCAN+rVV10": ["at once", "at once", "at once"], "rev-vdW-DF2": ["at once", "at once", "at once"], "optB88-vdW": [12.9, "at once", "at once"], "HSE06-D3(BJ)": [12.2, 13.1, "at once"]}}}, "fastest_reaction_by_r²SCAN+rVV10_at_400_C": {"equation": "Si–H* + MoCl₅ → Si–Cl* + MoHCl₄", "sort": "a swap of its Cl for the hydrogen of the face's Si–H", "lengths_at_its_top_Å": {"Si–H, parting": 1.89, "Si–Cl, forming": 2.75, "Mo–H, forming": 1.9}, "reaction_energy_with_the_by_product_in_the_gas_eV": {"r²SCAN+rVV10": -0.32, "rev-vdW-DF2": -0.23, "optB88-vdW": -0.22, "HSE06-D3(BJ)": -0.52, "spread": "0.30 eV (94%)"}, "desorption_barrier_of_the_by_product_eV": {"r²SCAN+rVV10": 0.38, "rev-vdW-DF2": 0.34, "optB88-vdW": 0.48, "HSE06-D3(BJ)": 0.56, "spread": "0.22 eV (58%)"}, "vibrations": "calculated", "log10_prefactor_per_second_at_400_C": 11.9}, "other_reactions": [{"equation": "Si–H* + MoCl₅ → Si–MoCl₄* + HCl", "doubts": ["Some of these results are doubtful; see the notes after them."], "r²SCAN+rVV10": {"reaction_energy_with_the_by_product_in_the_gas_eV": 1.62}, "notes_on_the_results": {"doubts": ["Its top is a constrained structure, and no saddle."]}}]}}, "inhibitor_on_the_clean_surfaces": {"Mo(110)": {"whole_molecule": {"held_by": "1 bond between its N and the face's Mo", "shortest_distances_Å": {"its N to the face's Mo": 2.45}, "its_most_stretched_bond": "Si–N, by 5%", "bader_charge_of_the_bound_molecule_e": -0.12, "binding_energy_eV": {"r²SCAN+rVV10": -1.33, "rev-vdW-DF2": -1.1, "optB88-vdW": -1.15, "spread": "0.23 eV (17%)"}, "vibrations": "calculated", "desorption": {"log10_prefactor_per_second_at_400_C": 18.3, "log10_rate_constant_per_second": {"r²SCAN+rVV10": [6.1, 8.9, 10.6], "rev-vdW-DF2": [8.4, 10.6, 12.0], "optB88-vdW": [7.9, 10.3, 11.7], "spread": [2.3, 1.7, 1.4]}}}, "fastest_reaction_by_r²SCAN+rVV10_at_400_C": {"equation": "SiMe₃(NMe₂) → C₅H₁₄NSi* + H*, by C–H scission", "doubts": ["Some of these results are doubtful; see the notes after them."], "sort": "scission of one of its C–H bonds", "lengths_at_its_top_Å": {"C–H, parting": 1.43}, "bader_charge_of_the_gas's_atoms_at_its_end_e": -1.11, "reaction_energy_eV": {"r²SCAN+rVV10": -2.35, "rev-vdW-DF2": -2.03, "optB88-vdW": -1.97, "spread": "0.38 eV (16%)"}, "vibrations": "calculated", "log10_prefactor_per_second_at_400_C": 12.0, "notes_on_the_results": {"doubts": ["By r²SCAN+rVV10 at 400 °C its H could return within a second, so its rate holds only if that H is carried off.", "Its reaction energy is that of a lower form of the product, to which no way was calculated."]}}, "other_reactions": [{"equation": "SiMe₃(NMe₂) → SiC₄H₁₂N* + CH₃*", "doubts": ["Some of these results are doubtful; see the notes after them."], "r²SCAN+rVV10": {"reaction_energy_eV": -2.36}, "notes_on_the_results": {"doubts": ["At 400 °C its product mostly falls back.", "Its reaction energy is that of a lower form of the product, to which no way was calculated."]}}, {"equation": "SiMe₃(NMe₂) → SiMe₃* + NMe₂*", "doubts": ["Some of these results are doubtful; see the notes after them."], "r²SCAN+rVV10": {"reaction_energy_eV": -2.42}, "notes_on_the_results": {"doubts": ["No path was found.", "On its path the molecule comes near its periodic image, so the values include that contact."]}}]}, "H-terminated SiC": {"cell": "0.98 nm², 120 atoms before the gas, 1×1 k-points and 510 eV", "whole_molecule": {"held_by": "no bond or hydrogen bond, going by distances", "shortest_distances_Å": {"its N to the face's H": 2.72}, "bader_charge_of_the_bound_molecule_e": -0.01, "binding_energy_eV": {"r²SCAN+rVV10": -0.41, "rev-vdW-DF2": -0.41, "optB88-vdW": -0.58, "HSE06-D3(BJ)": -0.56, "ωB97M-V": -0.52, "spread": "0.17 eV (41%)"}, "vibrations": "calculated", "desorption": {"log10_rate_constant_per_second": {"r²SCAN+rVV10": ["at once", "at once", "at once"], "rev-vdW-DF2": ["at once", "at once", "at once"], "optB88-vdW": [12.0, 13.0, "at once"], "HSE06-D3(BJ)": [12.2, 13.1, "at once"], "ωB97M-V": [12.5, "at once", "at once"]}}}, "fastest_reaction_by_r²SCAN+rVV10_at_400_C": {"equation": "Si–H* + SiMe₃(NMe₂) → Si–SiMe₃* + HNMe₂", "sort": "exchange of its NMe₂ with the face's Si–H", "lengths_at_its_top_Å": {"Si–H, parting": 3.04, "H–N, forming": 1.02, "Si–Si, forming": 3.15}, "reaction_energy_with_the_by_product_in_the_gas_eV": {"r²SCAN+rVV10": 0.83, "rev-vdW-DF2": 0.76, "optB88-vdW": 0.73, "HSE06-D3(BJ)": 0.52, "ωB97M-V": 0.78, "spread": "0.31 eV (37%)"}, "desorption_barrier_of_the_by_product_eV": {"r²SCAN+rVV10": 0.3, "rev-vdW-DF2": 0.29, "optB88-vdW": 0.4, "HSE06-D3(BJ)": 0.35, "ωB97M-V": 0.35, "spread": "0.11 eV (37%)"}, "vibrations": "calculated", "log10_prefactor_per_second_at_400_C": 9.8}, "other_reactions": [{"equation": "Si–H* + SiMe₃(NMe₂) → Si–NMe₂* + SiHMe₃", "r²SCAN+rVV10": {"reaction_energy_with_the_by_product_in_the_gas_eV": 0.35}}]}}, "inhibitor_layers": {"Mo(110)": {"form": "a layer of SiC₅H₁₄N from SiMe₃(NMe₂), held by C–Mo and N–Mo bonds (SiMe₃(NMe₂) → SiC₅H₁₄N* + ½ H₂)", "molecules_in_the_cell": 3, "molecules_per_nm2": 2.0, "height_Å": 5.5, "bonds_to_the_face": {"C–Mo": {"for_each_molecule": 2.3, "mean_Å": 2.36}, "N–Mo": {"for_each_molecule": 1.0, "mean_Å": 2.44}}, "share_of_the_face_hidden_from_above": 0.82, "widest_opening_from_above_Å": 1.9, "widest_opening_with_one_missing_Å": 7.2, "energy_of_adding_the_first_eV": {"r²SCAN+rVV10": -1.64, "rev-vdW-DF2": -1.46, "optB88-vdW": -1.42, "spread": "0.22 eV (13%)"}, "loss_by_heat": {"equation": "C₅H₁₄NSi* → CH₂* + C₄H₁₂NSi*", "doubts": ["Only the scission of one of each molecule's Si–C bonds was searched. Its other bonds may part far sooner.", "Some of these results are doubtful; see the notes after them."], "reaction_energy_eV": {"r²SCAN+rVV10": -0.34, "rev-vdW-DF2": -0.27, "optB88-vdW": -0.13, "spread": "0.21 eV (62%)"}, "vibrations": "calculated and estimated", "log10_rate_of_crossing_its_top_per_molecule_per_second": {"r²SCAN+rVV10": [10.1, 10.6, 11.0], "rev-vdW-DF2": [10.3, 10.8, 11.1], "optB88-vdW": [9.4, 10.1, 10.5], "spread": [0.9, 0.7, 0.6]}, "notes_on_the_results": {"doubts": ["By r²SCAN+rVV10 at 400 °C its product mostly falls back, so its rate of crossing is an upper limit on its decomposing by this path.", "In C₅H₁₄NSi* → CH₂* + C₄H₁₂NSi* nothing was followed to the gas. Its products lie where the path ended, which may be far above their lowest places. So the molecule may decompose nearly as fast as it crosses that top."]}}, "loss_by_H₂": {"equation": "C₅H₁₄NSi* + H₂ → SiMe₃(NMe₂) + H*", "doubts": ["Some of these results are doubtful; see the notes after them."], "reaction_energy_with_the_by_product_in_the_gas_eV": {"r²SCAN+rVV10": 0.46, "rev-vdW-DF2": 0.46, "optB88-vdW": 0.58, "spread": "0.12 eV (26%)"}, "vibrations": "calculated", "notes_on_the_results": {"doubts": ["Its path passes through a minimum at -1.47 eV in r²SCAN+rVV10, and its rate includes the wait there, with another state's vibrations standing in for that minimum's.", "This is of H₂'s binding. The bound molecule has a bond far longer than in the gas (H–H, by 25%), so it's only loosely called whole.", "The layer is crowded, in that its weakest molecule gains 0.4 eV less than a lone one in r²SCAN+rVV10. Any one molecule's loss can relieve that, so a fast loss may only thin the layer."]}}}, "H-terminated SiC": {"no_layer": "No layer was built, since by r²SCAN+rVV10 the whole molecule leaves within a second even at 100 °C, and no reaction that was found would leave a lasting product within an hour at 1 kPa and up to 400 °C."}}, "precursor_on_a_layer_with_one_molecule_missing": {"Mo(110)": {"note": "These take the layer as given, though r²SCAN+rVV10 doesn't show it to stay at 250 or 400 or 550 °C.", "cell": "1.54 nm², with 130 atoms in the slab and its layer, 2×2 k-points and a cutoff of 510 eV", "not_searched": ["No further reaction was searched, since in the learned potential the precursor reacts freely with the face itself."], "whole_molecule": {"held_by": "bonding of its Mo to the face's Mo and bonding of its Cl to the face's Mo", "shortest_distances_Å": {"its Cl to the face's Mo": 2.45, "its Mo to the face's Mo": 2.63}, "height_of_its_Mo_above_the_undisturbed_layer's_highest_heavy_atom_Å": -2.5, "bader_charge_of_the_bound_molecule_e": -1.97, "binding_energy_eV": {"r²SCAN+rVV10": -7.35, "rev-vdW-DF2": -6.75, "optB88-vdW": -6.74, "spread": "0.61 eV (8%)"}, "vibrations": "estimated", "desorption": {"log10_prefactor_per_second_at_400_C": 18.1, "log10_rate_constant_per_second": {"r²SCAN+rVV10": [-51.4, -35.9, -26.1], "rev-vdW-DF2": [-45.7, -31.4, -22.4], "optB88-vdW": [-45.6, -31.4, -22.4], "spread": [5.8, 4.5, 3.7]}}}, "fastest_reaction_by_r²SCAN+rVV10_at_400_C": {"equation": "MoCl₅ → MoCl₄* + Cl*", "doubts": ["Some of these results are doubtful; see the notes after them."], "sort": "scission of its Mo–Cl bond", "reaction_energy_eV": {"r²SCAN+rVV10": -7.4, "rev-vdW-DF2": -6.86, "optB88-vdW": -6.82, "spread": "0.58 eV (8%)"}, "vibrations": "from the clean face and estimated", "notes_on_the_results": {"doubts": ["No barrier was found on the path to its product, so its rate is an upper limit.", "That nothing hinders its way from the gas is the learned potential's finding alone."]}}, "other_reactions": [{"equation": "MoCl₅ → its products* (Mo–Cl parted)", "doubts": ["Some of these results are doubtful; see the notes after them."], "r²SCAN+rVV10": {"reaction_energy_eV": -7.59}, "notes_on_the_results": {"doubts": ["No barrier was found.", "That nothing hinders its way from the gas is the learned potential's finding alone."]}}]}}, "comparison": {"about": "These are calculated steps on ideal slabs, and no forecast of whether or where a film grows, even where the methods agree. A rule that we built on such steps called 22 of 50 published cases of selective deposition rightly (44%), where always saying “no selectivity” gets 25. What follows comes from the same states as the rates above. The precursor's uptake is how often an empty site gains it for at least a second. Where the bound molecule stays that long, every collision is assumed to count, less any that a calculated saddle before that state turns back. Otherwise it's the collisions times the chance of its likeliest reaction that leaves its central atom there. It has a range where a product can fall back or carry that atom off, or where the whole molecule, if it ignored its neighbours, would fill most sites but leaves within a second, as the further step that uses that state up takes a second or no time. Where r²SCAN+rVV10 has a by-product leave within that second, its calculated exit is the further step, and gives no range. By our own criterion the inhibitor stays where a lone molecule takes the layer's form within 100 s at 100 Pa, and then can't return to the gas within a second. A form that loses an H to a metal, or an acidic one to a bare metallic nitride's N or a metal's adsorbed O (whose hop to the metal is assumed), stays instead unless it's over 0.2 eV uphill in free energy, with that H adsorbed or gone as H₂ at 0.1 Pa, and always where we lack the H's energy. The layer is then taken to be complete, unless heat removes one of its molecules, or takes one over the top of a scission on a metal (other than a β hydrogen's), within a second, which may only thin it, and the precursor then has no rate. Nor has it where a form that wouldn't last crosses such a top, or loses one of two fragments other than H, sooner than it returns to the gas. Otherwise, where no form stays the surface is taken to be clean, though a few molecules may still break there, and where only another form does, whose layer wasn't calculated, the precursor has no rate. A layer is full by our own cut-off on what a further molecule gains, and a missing molecule's site is as it was before the inhibitor came. Further bonds, cross-links and reactions of a molecule's leftover ligands are left out, and only a few sorts of loss were searched. A form that has given off a by-product is assumed not to return, though on a hydroxylated oxide it might, by taking a neighbouring OH's proton.", "the_inhibitor's_fate": {"Mo(110)": {"note": "These leave out a possible way of decomposing, which wasn't searched.", "r²SCAN+rVV10": ["thins or decomposes", "thins or decomposes", "thins or decomposes"], "rev-vdW-DF2": ["thins or decomposes", "thins or decomposes", "thins or decomposes"], "optB88-vdW": ["thins or decomposes", "thins or decomposes", "thins or decomposes"]}, "H-terminated SiC": {"r²SCAN+rVV10": ["reacts too slowly to stay", "reacts too slowly to stay", "reacts too slowly to stay"], "rev-vdW-DF2": ["reacts too slowly to stay", "reacts too slowly to stay", "reacts too slowly to stay"], "optB88-vdW": ["reacts too slowly to stay", "reacts too slowly to stay", "reacts too slowly to stay"], "HSE06-D3(BJ)": ["reacts too slowly to stay", "reacts too slowly to stay", "reacts too slowly to stay"], "ωB97M-V": ["reacts too slowly to stay", "reacts too slowly to stay", "reacts too slowly to stay"]}}, "log10_of_the_precursor's_uptake_on_Mo(110)_over_that_on_H-terminated SiC": {"without the inhibitor": {"r²SCAN+rVV10": ["16.0 to 20.3", "13.4 to 16.8", "11.8 to 14.5"], "rev-vdW-DF2": ["15.4 to 21.9", "13.0 to 18.0", "11.4 to 15.5"], "optB88-vdW": ["14.3 to 20.4", "12.1 to 16.9", "10.7 to 14.6"], "spread": [1.7, 1.3, 1.1]}}, "at_400_C": {"without the inhibitor": "By r²SCAN+rVV10, on Mo(110) the precursor binds by 6.8 eV and stays, and is assumed to be taken up at every collision, which is an upper limit, as any barrier on its way in is left out. On H-terminated SiC the precursor is taken up by reacting (Si–H* + MoCl₅ → Si–MoCl₄* + HCl), at under 10^-10 s⁻¹, or at about 10^-9 s⁻¹ if the product of another path (Si–H* + MoCl₅ → Si–Cl* + MoHCl₄), which can fall back or desorb, is used up at once. On H-terminated SiC the top is no saddle, so the rate is rough. Its calculated uptake is at least tenfold faster on Mo(110) by all 3 methods."}}, "run_times": {"about": "Measured hours of all the calculations that this pair draws on, most of which other records share. A card is a GPU.", "programs": ["dft", "dft", "PET-MAD-S 1.6.0", "simple-dftd3 1.7"], "r²SCAN+rVV10": {"core_hours": 1470.73}, "rev-vdW-DF2": {"core_hours": 116.75}, "optB88-vdW": {"core_hours": 109.07}, "HSE06-D3(BJ)": {"core_hours": 26.26, "card_hours": 0.01}, "ωB97M-V": {"core_hours": 27.58, "card_hours": 0.01}, "searches, and other runs": {"core_hours": 467.14, "card_hours": 0.21}}}